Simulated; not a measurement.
{"formula": "AlAsS3", "space_group": "C2/m", "property": "band gap", "method": {"name": "HSE06, without phonons or spin–orbit coupling, but for the values that name the coupling", "program": "dft", "known_error": "In our tests on 150 semiconductors to which it gave 1 to 4 eV, HSE06 missed the measured gap by 0.3 eV on average, and was up to about 1 eV too narrow in ionic ones."}, "notes": ["HSE06's band edges were sought on its k-mesh, at points where the ground state's bands lie at or near their edges, and where its own levels pointed to a narrower gap. So a place that symmetry doesn't fix is usually taken from those bands, and is only rough.", "Coordinates of k are in the reciprocal axes of the conventional cell."], "caution": "The crystal's structure or ground state is in some doubt; see the notes after the results.", "values": {"band_gap_eV": 2.0, "gap_type": "indirect, but nearly direct", "valence_top_at": "zone-boundary point k = (1, 0, −1)", "conduction_bottom_at": "near k = (0.2, 0, 0.07)", "least_direct_gap_eV": 2.02, "least_direct_gap_at": "near k = (0.22, 0, 0.13)", "band_gap_with_spin_orbit_eV": 1.99}, "structure": {"cell": {"a": 13.34, "b": 3.404, "c": 11.91, "beta": 126.68}, "sites": [["Al", "4i", 0.2398, 0, 0.3827], ["As", "4i", 0.2907, 0, 0.8881], ["S", "4i", 0.1245, 0, 0.4722], ["S", "4i", 0.3471, 0, 0.2534], ["S", "4i", 0.397, 0, 0.7976]], "relaxed_in": "r²SCAN+rVV10", "starting_structure": "a calculated one from the Alexandria database"}, "ground_state": {"method": "r²SCAN+rVV10", "program": "dft", "energy_above_hull_meV_per_atom": 50, "band_gap_eV": 1.41, "magnetic_order": "none"}, "notes_on_the_results": {"notes": ["The gap with spin–orbit coupling is HSE06's, less the 0.01 eV that the coupling takes from the gap in r²SCAN on this structure.", "The remaining notes are on the crystal's structure and ground state.", "The crystal's relaxation moved far from the starting structure."]}, "run_times": {"this_property": ["HSE06 single point with band energies (10 atoms, 108 k-points, bands at 7 k-points): 30 s on 16 vCPUs (Intel Xeon).", "r²SCAN single point, 2 runs (10 atoms): 9 s (48 k-points) and 18 s (225 k-points) on 4 vCPUs (AMD EPYC).", "r²SCAN single point with band energies, 4 runs (10 atoms, 48 k-points): from 9 s (bands at 15 k-points) to 18 s (bands at 90 k-points) on 4 vCPUs (AMD EPYC), summing to 48 s.", "r²SCAN+SOC single point with band energies (10 atoms, 48 k-points, with a search for the band edges over many further k-points): 23 s on 16 vCPUs (AMD EPYC).", "Together these used 19 vCPU-minutes.", "Of these, the runs added for a study of the band edges with spin–orbit coupling (methods run: r²SCAN, r²SCAN+SOC) used 11 vCPU-minutes.", "A calculation may also rest on runs that weren't added for it."]}}